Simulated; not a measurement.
{"formula": "Na3OI", "space_group": "Pm-3m", "property": "relaxed structure and formation energy", "method": {"name": "r²SCAN", "program": "dft", "known_error": "On oxides and halides in our tests, it missed measured formation enthalpies by 0.07 eV per atom and volumes by 1% on average. Its competing phases and elements may have used any of our builds. Put on one zero, their energies agreed within 0.13 meV per atom in nine of ten, but about one magnetic run in fifty ended in another state."}, "notes": ["A learned potential took the relaxation's first steps, and DFT finished it. No distortion of lower symmetry was looked for, except any that an order of spins or orbitals brings, so the crystal may be unstable against one.", "The values with spin–orbit coupling rest on a further run, with no atom moved. All the others leave it out.", "The hull is built from a list of measured and predicted phases of these elements, in the same method. Most of those were relaxed by a learned potential and then loosely by DFT, which in a few left the potential's cell as it was.", "The formation energy is relative to bcc Na, O₂ molecules and solid I₂.", "The gap in r²SCAN is typically 20 to 30% too narrow, by our tests."], "caution": "Some of these results are doubtful; see the notes after them.", "values": {"formation_energy_eV_per_atom": -1.428, "energy_above_hull_meV_per_atom": 0, "cohesive_energy_eV_per_atom": 2.89, "band_gap_eV": 2.83, "gap_is_direct": true, "least_direct_gap_eV": 2.83, "density_g_per_cm3": 3.46, "volume_Å3_per_atom": 20.33, "magnetic_order": "none", "formation_energy_with_spin_orbit_eV_per_atom": -1.422, "band_gap_with_spin_orbit_eV": 2.8, "least_direct_gap_with_spin_orbit_eV": 2.8, "dimensions_of_bonding": 3, "is_polar": false, "nearest_neighbours_Å": {"Na–O": 2.33, "Na–I": 3.3}, "neighbours": {"Na": "2 O at 2.33 Å (180° apart), 8 Na at 3.30 Å and 4 I at 3.30 Å [NaO₂I₄ octahedron]", "O": "6 Na at 2.33 Å", "I": "12 Na at 3.30 Å"}, "lowest_mixture_of_other_formulas": [{"formula": "Na7O2I3", "space_group": "I4/mmm", "share_of_atoms": 0.8, "formation_energy_eV_per_atom": -1.445, "structure_is_from": "OQMD"}, {"formula": "Na2O", "space_group": "Fm-3m", "share_of_atoms": 0.2, "formation_energy_eV_per_atom": -1.356, "structure_is_from": "the Materials Project"}], "energy_above_that_mixture_meV_per_atom": -1}, "structure": {"cell": {"a": 4.667}, "sites": [["Na", "3c", 0, 0.5, 0.5], ["O", "1b", 0.5, 0.5, 0.5], ["I", "1a", 0, 0, 0]], "relaxed_in": "r²SCAN", "before_relaxation": {"source": "a calculated one from the Open Quantum Materials Database", "space_group": "Pm-3m", "cell": {"a": 4.688}, "sites": [["Na", "3c", 0, 0.5, 0.5], ["O", "1b", 0.5, 0.5, 0.5], ["I", "1a", 0, 0, 0]]}}, "notes_on_the_results": {"notes": ["Through its 2 O and 4 I, Na shares faces with 8 Na, edges with 4 Na, and corners with 22 Na (Na–O/I–Na 120 to 180°).", "Learned potentials relaxed some other structures of this formula and put them higher, and DFT didn't calculate them, so one may still be lower. The nearest is in space group P6_3/mmc, and is estimated to lie about 15 meV per atom higher.", "The relaxed crystal is itself among the listed phases, one built by analogy with a form of Na₃OBr.", "No moments survive from a start with parallel spins.", "The band gap is direct, at Γ."]}, "run_times": {"relaxation_and_ground_state": ["The learned potential PET-MAD, first guess at the structure, which DFT may not use (5 atoms): 21 s on 4 vCPUs (Intel Xeon).", "r²SCAN single point, 3 runs (5 atoms): from 3 s (500 k-points) to 4 s (5×5×5 k-mesh, spin-polarised) on 4 vCPUs (AMD EPYC), summing to 10 s.", "r²SCAN relaxation (5 atoms, 5×5×5 k-mesh, 2 steps): 3 s on 4 vCPUs (AMD EPYC).", "r²SCAN single point with band energies, 2 runs (5 atoms, 5×5×5 k-mesh): 2 s (bands at 2 k-points) and 4 s (bands at 36 k-points) on 4 vCPUs (AMD EPYC).", "r²SCAN+SOC single point with band energies (5 atoms, 54 k-points, bands at 7 k-points): 6 s on 4 vCPUs (AMD EPYC).", "Together these used 3.1 vCPU-minutes."]}}